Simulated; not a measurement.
{"formula": "K2PaSe3", "space_group": "C2/m", "property": "effective masses", "method": {"name": "r²SCAN+rVV10 without spin–orbit coupling or phonons, as the bare bands' conductivity masses, averaged over each edge's carriers at 300 K", "program": "The DFT code and BoltzTraP2 26.3.1"}, "notes": ["A carrier's mass is the harmonic mean over directions.", "The distance to the next band is the least at one k-point, among the states within 0.1 eV of the edge.", "The moments are held in their order, which a real crystal may have lost at 300 K. Another order, even of nearly the same energy, can halve or double a heavy mass.", "Values are capped at 50 mₑ. A heavier mass is only rough, and the interpolation's noise can make it far too light.", "In reality an actinide's 5f bands are much changed by spin–orbit coupling and by correlation, which are left out, so the figures for any edge that is made of them are only a rough guide.", "Coordinates of k are in the reciprocal axes of the conventional cell.", "The remaining notes are on the crystal's structure and ground state.", "Few compounds of Pa have been made, so a missing competing phase is likelier than usual.", "A partly filled 5f shell has several states in r²SCAN, and a calculation can end in one that is up to 0.1 eV per atom above the lowest, with another gap and another ranking of the magnetic orders.", "r²SCAN puts the filled 5f levels of protactinium too high and the empty ones too low, so the real gap may be much wider than r²SCAN's.", "With spin–orbit coupling a gap in r²SCAN+rVV10 is usually too narrow, so it needn't be nearer the real one than the gap without.", "r²SCAN+rVV10 can choose the wrong magnetic order, or give one to a crystal that really has none."], "caution": "Some of these results are doubtful; see the notes after them.", "structure": {"cell": {"a": 7.573, "b": 13.102, "c": 7.931, "beta": 108.7}, "sites": [["K", "2a", 0, 0, 0], ["K", "2d", 0, 0.5, 0.5], ["K", "4g", 0, 0.3448, 0], ["Pa", "4h", 0, 0.1679, 0.5], ["Se", "4i", 0.2048, 0, 0.7111], ["Se", "8j", 0.2434, 0.1839, 0.2851]], "relaxed_in": "r²SCAN+rVV10", "starting_structure": "a calculated one from the Alexandria database"}, "values": {"electron_mass_mₑ": 14, "electron_masses_by_direction_mₑ": {"at 5° from [101]": 10, "at 8° from [10−1]": 15, "along b": 24}, "electron_density_of_states_mass_mₑ": 13, "effective_density_of_conduction_states_at_300_K_per_cm3": 1.1e+21, "conduction_bottom_at": "zone-boundary point k = (0.5, 0.5, −0.5)", "distance_to_the_next_conduction_band_of_its_spin_eV": 0.0, "hole_mass_mₑ": "over 50", "hole_masses_by_direction_mₑ": {"at 3° from c": "over 50", "along b": "over 50", "at 3° from the normal to the bc plane": "over 50"}, "hole_density_of_states_mass_mₑ": 31, "effective_density_of_valence_states_at_300_K_per_cm3": 4.2e+21, "valence_top_at": "zone-boundary point k = (0, 1, 0)", "distance_to_the_next_valence_band_of_its_spin_eV": 1.85}, "ground_state": {"method": "r²SCAN+rVV10", "program": "dft", "energy_above_hull_meV_per_atom": 0, "magnetic_order": "antiferromagnetic"}, "notes_on_the_results": {"notes": ["The valence band comes within 0.02 eV of its top at the zone-boundary point k = (0.5, 0.5, −0.5) too.", "Holes, whose edge lies at the zone-boundary point k = (0, 1, 0): 1000 mₑ at 3° from c, 1400 along b and 1700 at 3° from the normal to the bc plane, with a harmonic mean of 1300. Their band comes within 0.02 eV of that edge at the zone-boundary point k = (0.5, 0.5, −0.5), where the gap counts as direct. Their density-of-states mass, with all bands and valleys, is 30.5 mₑ. At the edge's own wavevector, the next band of its spin lies 1.89 eV lower. Among the states within 0.1 eV of the edge, that vertical distance falls to about 1.85 eV.", "HSE06 puts the conduction bottom at zone-boundary point k = (0, 1, 0), so the electrons' masses may differ from these.", "The gap of these bands, 0.93 eV, is well under HSE06's, 2.52, so their edges may be other states than the real ones, or have other shapes.", "The remaining notes are on the crystal's structure and ground state.", "The ground state's moments on protactinium are the spins alone, without the orbital moments that spin–orbit coupling brings. The real moments on protactinium, and their order, may be quite different, or they may vanish."], "on_the_method": {"known_error": "We have no test on magnets or on bands as narrow as its electrons' and holes', whose masses depend strongly on the functional, and whose real carriers often hop as small polarons."}}, "run_times": {"this_property": ["r²SCAN+rVV10 single point with band energies, 5 runs (12 atoms, 96 k-points, spin-polarised): from 35 s (bands at 1 k-point) to 3.1 min (bands at 320 k-points) on 16 vCPUs (Intel Xeon), summing to 9.4 min.", "BoltzTraP2, band interpolation and Boltzmann transport (12 atoms, 10 bands, 217 irreducible k-points): 6 s on 4 vCPUs (Intel Xeon).", "Together these used 2.5 vCPU-hours."]}}